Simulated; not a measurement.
{"formula": "BaCr(AsO4)2", "space_group": "C2/m", "property": "band gap and magnetic moments under pressure", "method": {"name": "r²SCAN+U (U = 1 eV on Cr), from cells of slightly less and more volume with the shape and atoms relaxed, at 0 K", "program": "dft", "known_error": "In our tests of r²SCAN on nine mostly stiff crystals without moments, the gap's dE/d ln V was on average 1.0 eV from the measured one and its dE/dP 7 meV per GPa, though a soft crystal's error per GPa can be many times that, and those tests say nothing of a magnet's slopes."}, "notes": ["The remaining notes are on the crystal's structure and ground state.", "r²SCAN+U can choose the wrong magnetic order, or give one to a crystal that really has none."], "caution": "Some of these results are doubtful; see the notes after them.", "structure": {"cell": {"a": 8.072, "b": 5.394, "c": 7.823, "beta": 95.4}, "sites": [["Ba", "2a", 0, 0, 0], ["Cr", "2c", 0, 0, 0.5], ["As", "4i", 0.3756, 0, 0.6987], ["O", "4i", 0.229, 0, 0.5268], ["O", "4i", 0.3147, 0, 0.8955], ["O", "8j", 0.0041, 0.2442, 0.3183]], "relaxed_in": "r²SCAN+U (U = 1 eV on Cr)", "starting_structure": "a calculated one, made by putting other elements into a structure from the Materials Project or the Crystallography Open Database and relaxing it with the learned potential PET-OMat"}, "values": {"gap_slope_with_pressure_meV_per_GPa": 4.3, "gap_slope_with_log_volume_eV": -0.24, "least_direct_gap_slope_with_log_volume_eV": -0.23, "log_moment_slope_with_log_volume": 0.18, "hydrostatic_bulk_modulus_GPa": 56.3}, "ground_state": {"method": "r²SCAN+U", "program": "dft", "energy_above_hull_meV_per_atom": 28, "band_gap_eV": 0.72, "magnetic_order": "antiferromagnetic"}, "notes_on_the_results": {"notes": ["With 2% less and more volume (steps of 0.02 in ln V), and the shape and atoms relaxed, in the same magnetic order, the pressure changes by +1.16 and −1.09 GPa, which is a bulk modulus of 56.3 GPa. Each 1% of volume changes a by 0.49%, b by 0.09% and c by 0.39%, and the angles too.", "The r²SCAN+U gap changes by +5 meV when squeezed and by −5 meV when stretched, so dE/d ln V is −0.24 eV and dE/dP is 4.3 meV per GPa.", "The least direct gap changes by +4 meV when squeezed and by −5 meV when stretched, so its dE/d ln V is −0.23 eV and its dE/dP is 4.1 meV per GPa.", "The integral of the spin density's size, which is 0.21 μB per atom, changes by −0.36% when squeezed and by +0.36% when stretched, so d ln m/d ln V is 0.18.", "A slope of under 1 eV in the volume is within the method's error, so even its sign is unsure.", "The remaining notes are on the crystal's structure and ground state.", "In our tests on oxides of tetravalent or pentavalent Cr, so narrow a gap in r²SCAN with a U was typically a quarter of HSE06's. So it may be several times too narrow, though the only one that we could set against measurement was too wide."]}, "run_times": {"this_property": ["r²SCAN+U relaxation in a fixed cell, 11 runs (24 atoms, 112 k-points, spin-polarised): from 42 s (2 steps) to 1.7 min (6 steps) on 16 vCPUs (AMD EPYC), summing to 13 min.", "r²SCAN+U single point with band energies, 3 runs (24 atoms, 112 k-points, bands at 76 k-points, spin-polarised): 43 to 53 s each on 16 vCPUs (AMD EPYC), summing to 2.4 min.", "Together these used 4.2 vCPU-hours."]}}